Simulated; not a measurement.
{"formula": "ZnMn2S4", "space_group": "Fd-3m", "property": "shifts of the vibrations at Γ with pressure", "method": {"name": "harmonic modes at Γ, from force constants by displacements in r²SCAN, in cells with 2% less and more volume, with the shape and atoms relaxed, in the same magnetic order", "program": "The DFT code, with our own scripts for the modes and their slopes", "known_error": "In our only test on a metal, Sb, the slope was nearly twice the measured one, while in 14 insulators without moments, half of 62 measured slopes, all under 10 cm⁻¹ per GPa, were met within 0.4."}, "notes": ["A Grüneisen parameter is −d ln ν/d ln V, and a slope is that times the frequency over the bulk modulus, both at zero pressure and 0 K.", "In our tests, two codes' Grüneisen parameters differed by up to 0.15 for lines above 170 cm⁻¹, and mostly by up to 0.4 for those from 90 to 150, and none under 90 was compared. For a line near 90 cm⁻¹ that pressure softens fast, they were −5.9 and −4.4.", "In our tests on 20 non-magnetic metals in r²SCAN, 1.5 times the k-points along each axis changed the highest line's Grüneisen parameter by 3% or less in 18, and by 10 and 14% in the other two.", "The k-points can move a metal's low modes far: in our tests a denser mesh raised one by half in one metal, and made a large imaginary one real in another.", "The remaining notes are on the crystal's structure and ground state.", "Without a U, r²SCAN can turn an insulating sulfide or selenide with moments into a metal, as r²SCAN did GaV₄S₈ in our tests, though most such metals had no gap in HSE06 either.", "r²SCAN can give a metal moments that are too large, or that the real one lacks, and can choose the wrong order."], "caution": "Some of these results are doubtful; see the notes after them.", "values": {"highest_mode_slope_cm-1_per_GPa": 7.4, "highest_mode_gruneisen_parameter": 1.66, "least_gruneisen_parameter_of_modes_from_50_cm-1": -0.7, "modes": [{"frequency_cm-1": 96, "symmetry": "T1u", "allowed_in": "infrared", "gruneisen_parameter": -0.7, "slope_cm-1_per_GPa": -0.8, "kinetic_energy_and_motion": "Zn 40%, Mn 34%, S 26%"}, {"frequency_cm-1": 97, "symmetry": "T2g", "allowed_in": "Raman", "gruneisen_parameter": 1.4, "slope_cm-1_per_GPa": 1.7, "kinetic_energy_and_motion": "Zn 64%, S 36%"}, {"frequency_cm-1": 105, "symmetry": "T2u", "allowed_in": "neither Raman nor infrared", "gruneisen_parameter": -0.3, "slope_cm-1_per_GPa": -0.4, "kinetic_energy_and_motion": "Mn 67%, S 33%"}, {"frequency_cm-1": 121, "symmetry": "T1g", "allowed_in": "neither Raman nor infrared", "gruneisen_parameter": 1.9, "slope_cm-1_per_GPa": 2.7, "kinetic_energy_and_motion": "S 100%"}, {"frequency_cm-1": 136, "symmetry": "Eu", "allowed_in": "neither Raman nor infrared", "gruneisen_parameter": 0.0, "slope_cm-1_per_GPa": 0.0, "kinetic_energy_and_motion": "Mn 85%, S 15%"}, {"frequency_cm-1": 184, "symmetry": "Eg", "allowed_in": "Raman", "gruneisen_parameter": 1.29, "slope_cm-1_per_GPa": 2.9, "kinetic_energy_and_motion": "S 100%"}, {"frequency_cm-1": 199, "symmetry": "T2g", "allowed_in": "Raman", "gruneisen_parameter": 1.34, "slope_cm-1_per_GPa": 3.2, "kinetic_energy_and_motion": "S 72%, Zn 28%"}, {"frequency_cm-1": 220, "symmetry": "T1u", "allowed_in": "infrared", "gruneisen_parameter": 1.55, "slope_cm-1_per_GPa": 4.1, "kinetic_energy_and_motion": "Mn 57%, Zn 34%"}, {"frequency_cm-1": 236, "symmetry": "A2u", "allowed_in": "neither Raman nor infrared", "gruneisen_parameter": 0.79, "slope_cm-1_per_GPa": 2.2, "kinetic_energy_and_motion": "Mn 87%"}, {"frequency_cm-1": 252, "symmetry": "T2u", "allowed_in": "neither Raman nor infrared", "gruneisen_parameter": 1.6, "slope_cm-1_per_GPa": 4.8, "kinetic_energy_and_motion": "S 67%, Mn 33%; stretches Mn–S"}, {"frequency_cm-1": 273, "symmetry": "T1u", "allowed_in": "infrared", "gruneisen_parameter": 1.3, "slope_cm-1_per_GPa": 4.2, "kinetic_energy_and_motion": "S 50%, Mn 49%; stretches Mn–S"}, {"frequency_cm-1": 281, "symmetry": "Eu", "allowed_in": "neither Raman nor infrared", "gruneisen_parameter": 1.51, "slope_cm-1_per_GPa": 5.1, "kinetic_energy_and_motion": "S 85%, Mn 15%; stretches Mn–S"}, {"frequency_cm-1": 291, "symmetry": "T2g", "allowed_in": "Raman", "gruneisen_parameter": 2.18, "slope_cm-1_per_GPa": 7.6, "kinetic_energy_and_motion": "S 92%; stretches Zn–S and Mn–S"}, {"frequency_cm-1": 333, "symmetry": "T1u", "allowed_in": "infrared", "gruneisen_parameter": 1.91, "slope_cm-1_per_GPa": 7.6, "kinetic_energy_and_motion": "S 73%, Mn 24%; stretches Mn–S"}, {"frequency_cm-1": 362, "symmetry": "A1g", "allowed_in": "Raman", "gruneisen_parameter": 1.56, "slope_cm-1_per_GPa": 6.8, "kinetic_energy_and_motion": "S 100%; stretches Zn–S and Mn–S"}, {"frequency_cm-1": 372, "symmetry": "A2u", "allowed_in": "neither Raman nor infrared", "gruneisen_parameter": 1.66, "slope_cm-1_per_GPa": 7.4, "kinetic_energy_and_motion": "S 87%; stretches Mn–S"}], "bulk_modulus_GPa": 83}, "structure": {"origin_choice": 2, "cell": {"a": 10.114}, "sites": [["Zn", "8a", 0.125, 0.125, 0.125], ["Mn", "16d", 0.5, 0.5, 0.5], ["S", "32e", 0.2579, 0.2579, 0.2579]], "relaxed_in": "r²SCAN", "starting_structure": "a calculated one from the Materials Project"}, "ground_state": {"method": "r²SCAN", "program": "dft", "energy_above_hull_meV_per_atom": 39, "magnetic_order": "ferromagnetic"}, "notes_on_the_results": {"notes": ["If it's really a metal, free electrons largely hide the infrared lines.", "A separate calculation of its harmonic spectrum, by frozen waves, found no imaginary mode at its own wavevectors.", "The remaining notes are on the crystal's structure and ground state.", "The Mn ions lie on a symmetry axis and, by a rough count from the net moment, may have their d level partly filled, and no run started from a Jahn–Teller distortion that alternates from ion to ion. So r²SCAN could have missed a gap that needs such a distortion, or an order of the orbitals or charges."]}, "run_times": {"this_property": ["r²SCAN relaxation in a fixed cell, 3 runs (14 atoms, 7×7×7 k-mesh, spin-polarised): from 11 s (3 steps) to 12 s (2 steps) on 16 vCPUs (AMD EPYC), summing to 34 s.", "r²SCAN finite-difference Γ-point phonons with their ground state, 3 runs (14 atoms, 7×7×7 k-mesh, spin-polarised): 2.9 to 3.1 min each on 16 vCPUs (AMD EPYC), summing to 9.1 min.", "Together these used 2.6 vCPU-hours."]}}